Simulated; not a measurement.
{"formula": "Rb7AuO2I2", "space_group": "Imm2", "property": "electric field gradients and quadrupole couplings", "method": {"name": "r²SCAN+rVV10", "program": "dft", "known_error": "These runs use's own PAW data, which differ from the ground state's."}, "notes": ["The gradients are for atoms at rest. Vzz is the tensor's principal value of largest size. A coupling is the size of eQVzz/h, for the isotope's tabulated quadrupole moment Q (Stone, IAEA, INDC(NDS)-0833, 2021). A site's number counts its element's sites in the structure's order.", "Spin–orbit coupling is left out, which can move the gradients at and beside Au and I. In our tests it moved some heavy elements' by next to nothing, and Bi's in Bi₂Se₃ by over half."], "caution": "Some of these results are doubtful; see the notes after them.", "values": {"sites": {"Rb1": {"Vzz_1e21_V_per_m2": -15.0, "asymmetry": 0.3, "isotope": "87Rb", "quadrupole_coupling_size_MHz": 48.5, "highest_NQR_line_MHz": 24.6}, "Rb2": {"Vzz_1e21_V_per_m2": -8.63, "asymmetry": 0.11, "isotope": "87Rb", "quadrupole_coupling_size_MHz": 27.9, "highest_NQR_line_MHz": 14.0}, "Rb3": {"Vzz_1e21_V_per_m2": -10.3, "asymmetry": 0.48, "isotope": "87Rb", "quadrupole_coupling_size_MHz": 33.1, "highest_NQR_line_MHz": 17.2}, "Rb4": {"Vzz_1e21_V_per_m2": -11.8, "asymmetry": 0.9, "isotope": "87Rb", "quadrupole_coupling_size_MHz": 38.2, "highest_NQR_line_MHz": 21.5}, "Au": {"Vzz_1e21_V_per_m2": -1.6, "asymmetry": 0.88, "Vzz_axis": "along a", "isotope": "197Au", "quadrupole_coupling_size_MHz": 21.2, "highest_NQR_line_MHz": 11.9}, "O": {"Vzz_1e21_V_per_m2": 1.56, "asymmetry": 0.45, "isotope": "17O", "quadrupole_coupling_size_MHz": 0.963, "highest_NQR_line_MHz": 0.279}, "I": {"Vzz_1e21_V_per_m2": -3.77, "asymmetry": 0.77, "isotope": "127I", "quadrupole_coupling_size_MHz": 62.6, "highest_NQR_line_MHz": 17.2}}}, "structure": {"cell": {"a": 4.745, "b": 26.548, "c": 7.412}, "sites": [["Rb", "2a", 0, 0, 0], ["Rb", "4d", 0, 0.0784, 0.4564], ["Rb", "4d", 0, 0.198, 0.171], ["Rb", "4d", 0, 0.3893, 0.4409], ["Au", "2b", 0, 0.5, 0.1562], ["O", "4d", 0, 0.0976, 0.1214], ["I", "4d", 0, 0.1994, 0.6708]], "relaxed_in": "r²SCAN+rVV10", "starting_structure": "a calculated one from the Alexandria database"}, "ground_state": {"method": "r²SCAN+rVV10", "program": "dft", "energy_above_hull_meV_per_atom": 103, "magnetic_order": "none"}, "notes_on_the_results": {"notes": ["By Löwdin's projections in the DFT code, Au's d orbitals hold 9.96 electrons, and dxy + dx²−y² − (dxz + dyz)/2 − dz² is 0.00, with z along the axis of Vzz. These counts move charge from anions to cations, so they compare only between sites with like neighbours, and to about 0.03 electron. A positive imbalance makes Vzz more positive, but uneven p orbitals, which aren't counted, often outweigh it.", "The gradient at Au is less sure than the known error says. Those of linear gold(I) were 11 to 38% too small, and those of square-planar gold(III) up to 1.9 mm/s off, most of all where the measured one is near zero.", "Where the asymmetry is near 1, Vzz's sign and axis say little.", "The remaining notes are on the crystal's structure and ground state.", "In our tests on compounds of Rh, Ir, Pd, Pt or Au with oxygen or a halogen, so narrow a gap in r²SCAN+rVV10 was typically 45 to 65% narrower than HSE06's, which may itself be too wide."]}, "run_times": {"this_property": ["r²SCAN+rVV10 single point with electric field gradients (12 atoms, 96 k-points): 25 s on 4 vCPUs (Intel Xeon).", "r²SCAN+rVV10 single point (12 atoms, 96 k-points): 89 s on 4 vCPUs (Intel Xeon).", "Together these used 7.6 vCPU-minutes."]}}